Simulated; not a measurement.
{"formula": "ZnB2S4O16", "space_group": "P2_1/c", "property": "refractive index and optical absorption", "method": {"name": "r²SCAN by independent particles, moved to HSE06's gap, without excitons, local fields, phonons or spin–orbit coupling", "program": "dft", "known_error": "In our tests on 54 crystals with direct gaps over 1.2 eV, it missed the refractive index measured below the gap by 3% on average, while Abbe numbers were about a quarter too high, and absorption near the edge was often only half the measured."}, "notes": ["The onsets share the error of HSE06's gap. In our tests on 19 crystals other than halides to which it gave over 6 eV, HSE06 missed the measured gap, mostly an edge of absorption, by 0.65 eV on average, and was usually too narrow.", "The remaining notes are on the crystal's structure and ground state.", "The gap in r²SCAN is typically 20 to 30% too narrow, by our tests."], "values": {"refractive_index_at_long_wavelengths": 1.59, "electronic_permittivity": 2.54, "refractive_index_at_589_nm": 1.6, "refractive_index_at_589_nm_by_polarisation": {"at 57° from a": 1.59, "along b": 1.6, "at 29° from c": 1.62}, "birefringence_at_long_wavelengths": 0.025, "birefringence_at_589_nm": 0.026, "abbe_number": 87, "onset_of_direct_absorption_at_1_per_μm_eV": 7.96, "onset_above_band_gap_eV": 0.44, "onset_of_direct_absorption_at_10_per_μm_eV": 9.45, "direct_absorption_at_589_nm_per_μm": 0, "efficiency_of_an_ideal_solar_cell_0.5_μm_thick_by_direct_absorption_percent": 0.0}, "structure": {"cell": {"a": 7.872, "b": 8.128, "c": 9.633, "beta": 118.6}, "sites": [["Zn", "2a", 0, 0, 0], ["B", "4e", 0.2813, 0.0524, 0.6288], ["S", "4e", 0.0021, 0.6243, 0.1662], ["S", "4e", 0.4453, 0.1482, 0.1674], ["O", "4e", -0.0001, 0.1329, 0.186], ["O", "4e", 0.0622, 0.7285, 0.619], ["O", "4e", 0.1268, 0.021, 0.6724], ["O", "4e", 0.2023, 0.0741, 0.4566], ["O", "4e", 0.2868, 0.0326, 0.088], ["O", "4e", 0.3697, 0.2024, 0.7181], ["O", "4e", 0.4187, 0.5809, 0.1666], ["O", "4e", 0.4525, 0.6917, 0.415]], "relaxed_in": "r²SCAN", "starting_structure": "a calculated one from the Open Quantum Materials Database"}, "ground_state": {"method": "r²SCAN", "program": "dft", "energy_above_hull_meV_per_atom": 0, "magnetic_order": "none"}, "notes_on_the_results": {"notes": ["Every transition is moved up by 1.36 eV, which makes the least direct gap 7.51 eV, as in HSE06. That is also its band gap.", "The transition across r²SCAN's least direct gap, at Γ, is forbidden or nearly so: its Kane energy 2|p|²/m is under 0.01 eV. The first transition at that point whose mean Kane energy is 1 eV or more lies 1.84 eV higher.", "Direct absorption that is under 1 per μm, but can still matter in a thick piece, begins at the least direct gap of 7.51 eV.", "Some polarisation reaches 1 per μm at 7.84 eV, and at 8.26 eV all of them do, a spread of 0.41 eV. The first polarisation lies at 9° from a and the last along b, 90° apart.", "Up to 15 eV, the mean ε₂, smoothed by 0.1 eV, has a peak of 4.0 at 11.6 eV."]}, "run_times": {"this_property": ["HSE06 single point with band energies (46 atoms, 12 k-points, bands at 6 k-points): 35 s on 16 vCPUs (AMD EPYC).", "r²SCAN single point with independent-particle optics (46 atoms, 36 k-points, 269 bands, k·p interpolation between the k-points): 38 s on 16 vCPUs (AMD EPYC).", "r²SCAN single point with independent-particle optics (46 atoms, 36 k-points, 1 k-point for the optics, 87 empty bands): 27 s on 16 vCPUs (AMD EPYC).", "Together these used 27 vCPU-minutes."]}}